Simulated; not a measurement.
{"formula": "AmMg2FeH8", "space_group": "P-3m1", "property": "magnetic ground state among collinear orders", "method": {"name": "r²SCAN", "program": "dft", "known_error": "On compounds of Ce, Yb and the actinides in our tests, it told rightly whether a magnet has a net moment or is an antiferromagnet in 29 of 41, and gave moments to 30 of 43 that have no magnetic order."}, "notes": ["The moments are spins alone, and a site's is that within a sphere whose radius is about 0.4 of its atom's shortest bond.", "The values with spin–orbit coupling rest on a further run, with no atom moved and the spins started along c. All the others leave it out.", "The polarisation is averaged over about 0.1 eV.", "Nearly all the compounds of Am from which the hull is built are copies of like elements' compounds, so a missing competing phase is likelier than usual.", "A partly filled 5f shell has several states in r²SCAN, and a calculation can end in one that is up to 0.1 eV per atom above the lowest, with another gap and another ranking of the magnetic orders. In our tests, r²SCAN's volumes for metals with moments on americium ran from 4 to 15% too large. In our tests against measurement, r²SCAN bound trivalent americium too weakly, by about 0.8 eV for each Am atom, and tetravalent by 0.4. So it can make americium divalent where it really isn't.", "The moments on americium are the spins alone, without the orbital moment. In trivalent americium, the usual kind, the orbital moment cancels the spin, so americium may really have no moment.", "r²SCAN can give a metal moments that are too large, or that the real one lacks, and can choose the wrong order."], "caution": "Some of these results are doubtful; see the notes after them.", "values": {"magnetic_order": "ferromagnetic", "kind_of_order_is_decided_in_this_method": true, "net_moment_μB_per_formula_unit": 7.0, "magnetisation_T": 0.76, "site_moments_μB": {"Am": 6.18, "Fe": 0.11}, "spin_polarisation_at_fermi_level_percent": 100, "whole_band_gap_of_the_insulating_spin_eV": 2.3, "with_spin_orbit": {"sizes_of_spin_moments_μB": {"Am": 5.97}, "net_spin_moment_μB_per_formula_unit": 6.86}, "without_it_on_the_same_k_points": {"sizes_of_spin_moments_μB": {"Am": 6.19}, "net_spin_moment_μB_per_formula_unit": 7.0}, "list_of_orders": [{"order": "parallel spins", "energy_meV_per_magnetic_atom": 0}, {"order": "spins opposed in none of the Am–Am pairs at 4.43 Å and all at 6.36 Å", "energy_meV_per_magnetic_atom": 8.2}, {"order": "spins opposed in 1/3 of the Am–Am pairs at 4.43 Å and none at 6.36 Å", "energy_meV_per_magnetic_atom": 18.6}, {"order": "spins opposed in 2/3 of the Am–Am pairs at 4.43 Å and none at 6.36 Å", "energy_meV_per_magnetic_atom": 32}]}, "structure": {"cell": {"a": 4.428, "c": 6.356}, "sites": [["Am", "1a", 0, 0, 0], ["Mg", "2d", "1/3", "2/3", 0.3738], ["Fe", "1b", 0, 0, 0.5], ["H", "2d", "1/3", "2/3", 0.0712], ["H", "6i", 0.1616, 0.8384, 0.6498]], "relaxed_in": "r²SCAN", "starting_structure": "a calculated one, made by putting other elements into a structure from the Materials Project or the Crystallography Open Database, with its cell estimated from like compounds, by learned potentials and a fit to DFT's volumes"}, "ground_state": {"method": "r²SCAN", "program": "dft", "energy_above_hull_meV_per_atom": 0}, "notes_on_the_results": {"notes": ["By their coarse meshes of k-points, the list's energies can be several meV off.", "This is the lowest state found from ten collinear starts. The list's distances and energies, per Am, are from rougher runs with fewer k-points, on the structure relaxed from parallel spins. With the full k-points, and relaxed only where that promised a gain, the best other state lies 10.8 meV per Am higher. The list leaves out further states, from +36 up.", "It is a half-metal, with its gap in the minority spin. DFT can miss strong correlation in the 5f bands of americium, so the real states at the Fermi level may be quite different.", "Spin–orbit coupling takes the ground state's density of states at the Fermi level from 0.05 to 0.13 per eV per atom."]}}